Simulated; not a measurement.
{"formula": "HgCd7Te8", "space_group": "F-43m", "property": "point defect", "of": {"defect": "Cd vacancy", "site": ["Cd", "24g", 0.0003, 0.25, 0.25]}, "method": {"name": "r²SCAN+rVV10 supercell at one k-point, searched from several starting structures in PBEsol, corrected for its size, and set against HSE06's band edges, with the energies of the states that are stable or nearly so from a larger supercell of 128 atoms", "program": "VASP 6.6.1, with our DFT code for the band edges and the permittivity, and pydefect 0.10.1 for the correction", "known_error": "This sort of defect wasn't checked systematically, but donors' levels deeper than 0.1 eV were 0.4 eV from measured ones on average, and anion vacancies' 0.6 eV; formation energies were 0.5 eV off for Schottky and Frenkel pairs, nearly all in halides, and a like calculation of neutral oxygen vacancies was 0.8 eV off; those tests had no larger supercell."}, "notes": ["At a charge of 0 or above, the vacancy's holes can bond the anions around it in many ways. So further starting structures brought those anions together, or moved one towards the empty site. The most promising new structures, if any, were also relaxed in r²SCAN+rVV10, and count where it finds them clearly lower. A still lower one isn't ruled out.", "Only the nearest neighbours are listed, so longer bonds may be left out. An element's sites are numbered in the order in which the structure lists them.", "The remaining notes are on the crystal's structure and ground state.", "Without spin–orbit coupling, a narrow gap in r²SCAN+rVV10 of a compound of Sb, Te, Hg or Tl can be too wide as well as too narrow.", "With spin–orbit coupling a gap in r²SCAN+rVV10 is usually too narrow, so it needn't be nearer the real one than the gap without."], "caution": "Some of these results are doubtful; see the notes after them.", "structure": {"cell": {"a": 13.037}, "sites": [["Hg", "4a", 0, 0, 0], ["Cd", "4b", 0.5, 0.5, 0.5], ["Cd", "24g", 0.0003, 0.25, 0.25], ["Te", "16e", 0.375, 0.375, 0.375], ["Te", "16e", 0.8747, 0.8747, 0.8747]], "relaxed_in": "r²SCAN+rVV10", "starting_structure": "an ordered model of a disordered alloy, made by putting other elements into a structure from the Materials Project or the Crystallography Open Database and relaxing it with the learned potential PET-OMat"}, "values": {"host_band_gap_eV": 1.28, "stable_charges": [0, -2], "transition_levels": [{"charges": "0/-2", "above_valence_band_eV": 0.44, "below_conduction_band_eV": 0.84}], "formation_energy_with_fermi_level_at_valence_band_top_eV": {"+2": 1.6, "0": 1.52, "-2": 2.41}, "formation_energy_with_fermi_level_in_mid_gap_eV": 1.13, "growth_for_these_energies": {"favours_the_defect": "most", "chemical_potentials_from_elements_at_0_K_eV": {"Cd": -1.03}, "in_equilibrium_with": ["elemental Te", "solid CdTe from the Materials Project"]}, "opposite_growth": {"chemical_potentials_from_elements_at_0_K_eV": {"Cd": -0.71}, "in_equilibrium_with": ["elemental Hg", "solid CdTe from the Materials Project", "solid HgTe from the Materials Project"], "adds_to_formation_energy_eV": 0.32}}, "ground_state": {"method": "r²SCAN+rVV10", "program": "our DFT code", "energy_above_hull_meV_per_atom": 2, "magnetic_order": "none"}, "notes_on_the_results": {"notes": ["Charges from +2 to −2 were calculated, in a supercell of 64 atoms whose images lie 13.0 Å apart. There, at one mean-value k-point, away from Γ, VASP relaxed 43 defect structures with PBEsol, and then, with r²SCAN+rVV10, the best at each charge that the defect held. A relaxation stops, often at its first step in the second functional, once it is predicted to gain under 4 meV more in the first or 8 meV in the second, and that gain is counted. One that runs out of steps may have up to 50 meV left. The size correction (after Kumagai and Oba) uses a static permittivity of 11.7. Each of two sites of Cd had its own search through the charges. The numbers here are for the site Cd2, on which the defect costs least in r²SCAN+rVV10, to within 0.1 eV, in mid-gap.", "Aligned by the mean electrostatic potential, HSE06's valence-band top lies 0.22 eV below r²SCAN+rVV10's, and its conduction-band bottom 0.21 eV above r²SCAN+rVV10's, whose gap is 0.85 eV with the supercell's settings. These values leave out spin–orbit coupling, which narrows the ground state's gap by 0.25 eV. Unless it is said below, a deep level stays put while those edges move, so its depth changes by that edge's shift.", "With r²SCAN+rVV10, VASP also relaxed the states that are stable or nearly so in a larger supercell, of 128 atoms whose images lie 18.4 Å apart, and corrected them likewise. That changed their energies by +0.07 eV at +2, +0.07 eV at 0 and −0.04 eV at −2. The results include those changes, while the structures and any other state's energy are the first cell's. Counting from the valence-band top, the first cell alone gave (0/−2) at 0.49 eV.", "The level (0/−2) takes more than one electron at once (negative U), and there the charge −1 lies 0.22 eV higher by a hydrogen-like estimate. No positive state was found to be stable in the gap (though the crossing (+2/0) lies only 0.04 eV inside the valence band).", "At a charge of −2, its 4 nearest Te (at first 2.82 Å away) move about 0.3 Å inwards. At a charge of 0, its 4 nearest Te (at first 2.82 Å away) move by 0.2 to 0.7 Å inwards, and two Te have formed a bond of 2.83 Å.", "At a charge of +2 it or the atoms near it can rearrange, but the best such structure that was found misses being stable by 0.07 eV where it comes nearest: one Te atom nearby moves 2.1 Å towards the site, and then has 2 Te at 2.79 to 2.82 Å and 1 Cd at 3.22 Å.", "These energies put the crystal 2 meV per atom above its competing phases of other formulas, which is within the functional's error, so it is taken as level with them, which narrows the chemical potentials' range or fixes them.", "The levels on the other site are only for information, and are from r²SCAN+rVV10's energies in the first supercell, counted from HSE06's valence-band top. On Cd1 it costs 0.06 eV more in mid-gap, and has (+2/0) at 0.10 eV; (0/−2) at 0.30 eV.", "With the Fermi level at the valence-band top, the formation energy is 2.55 eV at a charge of +1. By these runs that charge is never stable, and in a larger cell the defect may not keep it.", "With the Fermi level less than 0.07 eV below the conduction-band bottom its energy is below zero, so it would form until it had pushed the Fermi level back.", "The remaining notes are on the crystal's structure and ground state.", "The ground state's band edges weren't searched for again with spin–orbit coupling, so its gap with that may be too wide."]}, "run_times": {"this_property": ["Our DFT code, r²SCAN single point, 2 runs (16 atoms): 5 s (16 k-points) and 16 s (4×4×4 k-mesh) on 4 vCPUs (AMD EPYC).", "Our DFT code, r²SCAN single point with band energies (16 atoms, 4×4×4 k-mesh, bands at 20 k-points): 15 s on 16 vCPUs (AMD EPYC).", "Our DFT code, r²SCAN single point with band energies, 2 runs (16 atoms, 4×4×4 k-mesh): 23 s (bands at 2 k-points) and 26 s (bands at 4 k-points) on 4 vCPUs (AMD EPYC).", "Our DFT code, HSE06 single point with band energies (16 atoms, 3×3×3 k-mesh, bands at 1 k-point): 93 s on 16 vCPUs (AMD EPYC).", "Our DFT code, r²SCAN DFPT Γ-point phonons, permittivity and Born charges with their ground state (16 atoms, 4×4×4 k-mesh, further k-points of its own for the field's response): 3.0 min on 16 vCPUs (AMD EPYC).", "pydefect, finite-size charge corrections, 38 runs: 2 to 4 s each on 4 vCPUs, summing to 92 s.", "Its runs, timed or not, include those on the perfect crystal, and any on an element, but not those behind its hull of competing phases."]}}